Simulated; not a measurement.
{"formula": "HfTi4Ta", "space_group": "C2/m", "property": "Bader charges", "method": {"name": "r²SCAN, with Bader's analysis of the density", "program": "our DFT code", "known_error": "In our tests on over 100 crystals, our DFT code's and VASP's mean charges of an element differed by 0.01 e in the median, and by about 0.3 e at most, in perchlorates, where our DFT code's match a calculation with all the electrons."}, "notes": ["Sites are numbered by element in the order of the structure's list, and are given only where an element's atoms differ by 0.05 e or more.", "A Bader charge is not an oxidation state: in a salt it's usually smaller, and in an alloy it also counts how the atoms share the space.", "Our own script averages the atoms' charges, and gives any maximum of the density on a bond between two like atoms of a non-metal or metalloid to those atoms.", "Electrons between the atoms, as in an electride, count as an atom's unless the density has a maximum there.", "The values leave out spin–orbit coupling.", "The remaining notes are on the crystal's structure and ground state.", "r²SCAN can give a metal moments that are too large, or that the real one lacks, and can choose the wrong order."], "caution": "The crystal's structure or ground state is in some doubt; see the notes after the results.", "values": {"mean_charges_e": {"Hf": -0.13, "Ti": 0.41, "Ta": -1.5}, "charges_of_unlike_sites_e": {"Ti1": 0.43, "Ti2": 0.38}, "mean_basin_volumes_Å3": {"Hf": 23.1, "Ti": 15.2, "Ta": 27.0}}, "structure": {"cell": {"a": 10.646, "b": 3.337, "c": 6.585, "beta": 108.18}, "sites": [["Hf", "2a", 0, 0, 0], ["Ti", "4i", 0.3261, 0, 0.1803], ["Ti", "4i", 0.3337, 0, 0.6468], ["Ta", "2c", 0, 0, 0.5]], "relaxed_in": "r²SCAN", "starting_structure": "a calculated one from the Alexandria database"}, "ground_state": {"method": "r²SCAN", "program": "our DFT code", "energy_above_hull_meV_per_atom": 99, "magnetic_order": "antiferromagnetic"}, "notes_on_the_results": {"notes": ["The remaining notes are on the crystal's structure and ground state.", "In its magnetic order, a distortion strains the crystal by up to 1.7% and shifts atoms by up to 0.01 Å, which is averaged out in the structure that is given."]}, "run_times": {"this_property": ["Our DFT code, r²SCAN single point with Bader charges (12 atoms, 432 k-points, spin-polarised): 1.9 min on 16 vCPUs (Intel Xeon)."]}}